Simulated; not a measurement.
{"formula": "Li4WO5", "space_group": "P-1", "property": "refractive index and optical absorption", "method": {"name": "r²SCAN by independent particles, moved to HSE06's gap, without excitons, local fields, phonons or spin–orbit coupling", "program": "dft", "known_error": "In our tests on 54 crystals with direct gaps over 1.2 eV, it missed the refractive index measured below the gap by 3% on average, while Abbe numbers were about a quarter too high, and absorption near the edge was often only half the measured."}, "notes": ["If p, d or f levels of W form a band edge, spin–orbit coupling mixes them, which can brighten a weak or forbidden transition, though not one that parity forbids, and can shrink the spread between polarisations.", "The onsets share the error of HSE06's gap. In our tests on 35 oxides of early transition metals to which it gave over 4 eV, HSE06's gap was always wider than the measured one, mostly an edge of absorption, by 1.0 eV on average.", "Coordinates of k are in the reciprocal axes of the conventional cell.", "The remaining notes are on the crystal's structure and ground state.", "In a wide-gap oxide of Ti, V, Nb, Ta, Mo or W, the gap in r²SCAN is typically 0 to 15% below the measured edge of absorption, by our tests."], "caution": "The crystal's structure or ground state is in some doubt; see the notes after the results.", "values": {"refractive_index_at_long_wavelengths": 2.0, "electronic_permittivity": 4.0, "refractive_index_at_589_nm": 2.05, "refractive_index_at_589_nm_by_polarisation": {"at 52° from b": 2.01, "at 46° from b": 2.03, "at 35° from a": 2.11}, "birefringence_at_long_wavelengths": 0.084, "birefringence_at_589_nm": 0.097, "abbe_number": 29, "onset_of_direct_absorption_at_1_per_μm_eV": 5.16, "onset_above_band_gap_eV": 0.08, "onset_of_direct_absorption_at_10_per_μm_eV": 5.38, "direct_absorption_at_589_nm_per_μm": 0, "efficiency_of_an_ideal_solar_cell_0.5_μm_thick_by_direct_absorption_percent": 0.0}, "structure": {"cell": {"a": 5.059, "b": 5.094, "c": 7.703, "alpha": 108.5, "beta": 101.8, "gamma": 101.29}, "sites": [["Li", "1a", 0, 0, 0], ["Li", "1f", 0.5, 0, 0.5], ["Li", "2i", 0.0703, 0.1929, 0.6977], ["Li", "2i", 0.1945, 0.3846, 0.3893], ["Li", "2i", 0.2788, 0.5965, 0.0982], ["W", "2i", 0.3917, 0.7795, 0.7821], ["O", "2i", 0.0737, 0.6094, 0.8451], ["O", "2i", 0.1663, 0.8118, 0.5722], ["O", "2i", 0.2779, 0.0107, 0.249], ["O", "2i", 0.3684, 0.1752, 0.9583], ["O", "2i", 0.4494, 0.4313, 0.664]], "relaxed_in": "r²SCAN", "starting_structure": "a calculated one from the Open Quantum Materials Database"}, "ground_state": {"method": "r²SCAN", "program": "dft", "energy_above_hull_meV_per_atom": 0, "magnetic_order": "none"}, "notes_on_the_results": {"notes": ["Every transition is moved up by 1.08 eV, which makes the least direct gap 5.10 eV, as in HSE06. That is also its band gap, to within 0.02 eV.", "The transition across r²SCAN's least direct gap, at the zone-boundary point k = (0.5, 0, −0.5), is forbidden or nearly so: its Kane energy 2|p|²/m is under 0.01 eV. The first transition at that point whose mean Kane energy is 1 eV or more lies 0.82 eV higher.", "Some polarisation reaches 1 per μm at 5.13 eV, and at 5.26 eV all of them do, a spread of 0.13 eV. The first polarisation lies nearly perpendicular to the ab plane and the last at 29° from a, 90° apart.", "Up to 12 eV, the mean ε₂, smoothed, has peaks of 7.0 at 6.5 eV and 5.1 at 11.5 eV.", "Spin–orbit coupling, which is left out, narrows the band gap by 0.07 eV, but hardly changes the least direct one.", "The remaining notes are on the crystal's structure and ground state.", "Learned potentials relaxed some other structures of this formula and put them higher, and DFT didn't calculate them, so one may still be lower."]}, "run_times": {"this_property": ["HSE06 single point with band energies (20 atoms, 40 k-points, bands at 10 k-points): 21 s on 16 vCPUs (AMD EPYC).", "r²SCAN single point with independent-particle optics, 2 runs (20 atoms, 120 k-points): 9 s (1 k-point for the optics, 40 empty bands) and 94 s (56 empty bands) on 16 vCPUs (AMD EPYC).", "Together these used 33 vCPU-minutes."]}}